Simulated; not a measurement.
{"formula": "Na2Zn(SO4)2·4H2O", "space_group": "P2_1/c", "property": "lattice thermal conductivity", "of": {"temperature_K": 300}, "method": {"name": "the phonons' Boltzmann equation with three-phonon, four-phonon and isotope scattering, and wave-like tunnelling between branches, on forces from r²SCAN", "program": "The DFT code, phono3py 4.13 and FourPhonon 1.3, with our own scripts for the force constants", "known_error": "In our tests near 300 K, some in PBEsol, crystals that were too anharmonic for this method or had imaginary modes came out at 0.3 to 4 times the measured value."}, "notes": ["An element's sites are numbered in the order in which the structure lists them.", "Wavevectors q are in the reciprocal axes of the conventional cell.", "The remaining notes are on the crystal's structure and ground state.", "The gap in r²SCAN is typically 20 to 30% too narrow, by our tests."], "caution": "Some of these results are doubtful; see the notes after them.", "structure": {"cell": {"a": 5.468, "b": 8.221, "c": 11.028, "beta": 99.56}, "sites": [["Na", "4e", 0.1214, 0.0728, 0.3639], ["Zn", "2a", 0, 0, 0], ["H", "4e", 0.2205, 0.6375, 0.3421], ["H", "4e", 0.2372, 0.7231, 0.0125], ["H", "4e", 0.233, 0.0531, 0.8189], ["H", "4e", 0.3253, 0.6969, 0.6378], ["S", "4e", 0.3791, 0.213, 0.6369], ["O", "4e", 0.1226, 0.5364, 0.3349], ["O", "4e", 0.1755, 0.7155, 0.5773], ["O", "4e", 0.2145, 0.0839, 0.5795], ["O", "4e", 0.3224, 0.1297, 0.0729], ["O", "4e", 0.3569, 0.2291, 0.7695], ["O", "4e", 0.3563, 0.673, 0.8692]], "relaxed_in": "r²SCAN", "starting_structure": "a measured one from the Crystallography Open Database"}, "values": {"conductivity_W_per_m_K": null}, "ground_state": {"method": "r²SCAN", "program": "dft", "energy_above_hull_meV_per_atom": 0, "magnetic_order": "none"}, "notes_on_the_results": {"notes": ["The conductivity isn't settled, since the calculation gives its phonons a mean width of 9.0% of their frequencies, which is too wide for the method, whose limit is 8%. That width may be the method's error, since the crystal has stiff bonds, with phonons up to 3532 cm⁻¹, and where such bonds swing, as in a molecular ion, this method can overstate four-phonon scattering. Without four-phonon scattering, whose calculated rates are unsure once they are so high, the mean width would be 4.2%. The fitted force constants give no imaginary phonon.", "The solution itself came to 1.30 W/(m K), as a mean over directions. That and the figures below may be far off, and count as no values. In our tests, crystals that were too anharmonic mostly came out at 0.4 to 0.9 times their measured conductivities, but CuI at 4 times. The force constants were fitted to the forces in 70 randomly displaced supercells, with Born charges found by perturbation theory with r²SCAN.", "By direction, the solution came to 1.27 W/(m K) along a, 1.32 along b and 1.32 along c, and its principal values are 1.21, 1.32 and 1.36. The lowest lies 31° from the normal to b and c.", "The heat capacity is 2.38 MJ/(m³ K). In displacements as large as classical thermal motion's, the cubic forces are 16% of the harmonic ones. The strongest bonds set that figure, which says little of a loosely held atom. Over all the modes, most of which carry little heat, the phonons' widths are on average 9.0% of their frequencies, and would be 4.2% without four-phonon scattering. Four-phonon collisions make 19% of the scattering of those that carry the heat.", "Half of the heat is carried by phonons below 44 cm⁻¹, and nine tenths below 109, in a spectrum that reaches 3532 and whose widest gap runs from 1683 to 3308. Half is carried by free paths of over 9.8 nm, in modes that hold 0.56% of the heat capacity. Half is carried by phonons that are faster than 2.5 km/s, and half by those that live longer than 3.6 ps. These medians follow whichever modes still carry the heat, so more scattering can raise them.", "By frequency, 40% of the heat is carried below 40 cm⁻¹, and from there, in steps of 20 cm⁻¹, the shares are 32, 15, 3, 2, 2, 2 and 1%, with 5% above 180. By branch, counted from the lowest at each wavevector, the first 6 carry 36, 25, 15, 5, 6 and 1%, and the other 144 together 13%.", "These are the 8 modes with the largest shares of the heat on this mesh of 105 wavevectors, each with its number of equivalent wavevectors, its frequency, speed and lifetime, and their joint share: branch 1 at q = (1/7, 1/5, 0), ×4, 29 cm⁻¹, 2.4 km/s, 11 ps, 4.7%; branch 3 at q = (1/7, 0, 0), ×2, 42 cm⁻¹, 4.4 km/s, 5.4 ps, 4.3%; branch 3 at q = (0, 1/5, 0), ×2, 38 cm⁻¹, 4.4 km/s, 5.5 ps, 4.1%; branch 1 at q = (0, 1/5, 0), ×2, 22 cm⁻¹, 2.7 km/s, 14 ps, 4.0%; branch 1 at q = (0, 0, 1/3), ×2, 29 cm⁻¹, 2.7 km/s, 9.2 ps, 3.5%; branch 2 at q = (0, 1/5, 1/3), ×4, 40 cm⁻¹, 3.0 km/s, 4.4 ps, 3.2%; branch 1 at q = (0, 1/5, 1/3), ×4, 37 cm⁻¹, 2.8 km/s, 5.0 ps, 3.1%; branch 1 at q = (1/7, 0, 0), ×2, 26 cm⁻¹, 2.9 km/s, 8.5 ps, 2.9%. The modes nearest Γ also stand for the longer waves that the mesh misses, so their shares, and those of the lowest frequencies, depend on the mesh. The four-phonon rates are sampled at random, so the lifetime and share of a mode that is scattered mostly that way can be far off.", "It would be 16% higher without four-phonon scattering, the same with one isotope of each element, and the same by relaxation times. Tunnelling between modes gives 48% of it, or 0.62 W/(m K), which is left out of the shares of the heat above. Our own correction for the longest sound waves, which phono3py's mesh samples poorly, gives 11% of the conductivity. In grains of 100 nm, whose walls scatter every phonon, it is 1.21 W/(m K), or 93% as much. That includes 0.62 W/(m K) of tunnelling, which was calculated again with the walls' scattering added to the modes' widths. Of the heat in those grains, tunnelling aside, half is carried below 50 cm⁻¹ and nine tenths below 120, and the lowest three branches carry 73%. With tunnelling, the conductivity within such a grain is 1.18 W/(m K) along a, 1.22 along b and 1.24 along c. Tunnelling isn't calculated again for the mean values without four-phonon scattering and with one isotope of each element, but is held at 0.62 W/(m K).", "By the fitted force constants, the lowest optical mode at Γ is 64 cm⁻¹, with 58% of its kinetic energy on O (23% on O4 and 16% on O3) and 24% on Zn; and the lowest mode of the waves that double the cell, at q = (0, 0, 1/2), is 42 cm⁻¹, moving the atoms mostly along b, with 52% of its kinetic energy on O (12% on O4 and 11% on O3), 17% on Zn, 17% on S and 12% on Na. A mode can be low because its atoms are heavy, so these shares needn't show which atom is held most loosely.", "At 300 K its phonons are strongly damped. Heat then also shifts their frequencies, which is left out, and can change the value by a third or more. The widths and the four-phonon share may be too high, and the conductivity too low, since the crystal has stiff bonds, with phonons up to 3532 cm⁻¹, and where such bonds swing, as in a molecular ion, this method can overstate four-phonon scattering. Hydrogen's zero-point motion is large, and its effect on the force constants is left out. In our test, r²SCAN gave LiH 1.5 times its measured conductivity, and NaH 3 times a pressed pellet's.", "A separate calculation of its harmonic spectrum, by frozen waves, found no imaginary mode at its own wavevectors."]}, "run_times": {"this_property": ["Drawing of randomly displaced supercells: 9 s on 4 vCPUs (AMD EPYC).", "r²SCAN single point, 74 runs: from 7 s (150 atoms, 3 k-points) to 70 s (250 atoms, 6 k-points) on 16 vCPUs, summing to 30 min.", "r²SCAN DFPT permittivity and Born charges with their ground state (50 atoms, 24 k-points, further k-points of its own for the field's response): 42 s on 16 vCPUs (Intel Xeon).", "phono3py and FourPhonon, phonon Boltzmann transport with three-phonon scattering and randomly sampled four-phonon processes, after a fit of force constants to given forces (50 atoms, 105 three-phonon q-points): 24 min on 16 vCPUs (AMD EPYC).", "Together these used 15 vCPU-hours."]}}